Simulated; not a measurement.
{"formula": "Li3TlZn4F12", "space_group": "Im-3", "property": "relaxed structure and formation energy", "method": {"name": "r²SCAN", "program": "dft", "known_error": "On oxides and halides in our tests, it missed measured formation enthalpies by 0.07 eV per atom and volumes by 1% on average. Its competing phases and elements may have used any of our builds. Put on one zero, their energies agreed within 0.13 meV per atom in nine of ten, but about one magnetic run in fifty ended in another state."}, "notes": ["A learned potential took the relaxation's first steps, and DFT finished it. No distortion of lower symmetry was looked for, except any that an order of spins or orbitals brings, so the crystal may be unstable against one.", "The values with spin–orbit coupling rest on a further run, with no atom moved. All the others leave it out.", "The hull is built from a list of measured and predicted phases of these elements, in the same method. Most of those were relaxed by a learned potential and then loosely by DFT, which in a few left the potential's cell as it was.", "Without spin–orbit coupling, which lowers free atoms of Tl, Pb, Bi and Po, the cohesive energy is too high.", "The formation energy is relative to bcc Li, hcp Tl, hcp Zn and F₂ molecules.", "Our list of phases has no other structure of this formula, so none was compared.", "Without spin–orbit coupling, the gap in r²SCAN of a halide of Tl or Pb is typically about 10% too narrow."], "structure": {"cell": {"a": 7.652}, "sites": [["Li", "6b", 0, 0.5, 0.5], ["Tl", "2a", 0, 0, 0], ["Zn", "8c", 0.25, 0.25, 0.25], ["F", "24g", 0, 0.1832, 0.3169]], "relaxed_in": "r²SCAN", "before_relaxation": {"source": "a calculated one from the Alexandria database", "space_group": "Im-3", "cell": {"a": 7.796}, "sites": [["Li", "6b", 0, 0.5, 0.5], ["Tl", "2a", 0, 0, 0], ["Zn", "8c", 0.25, 0.25, 0.25], ["F", "24g", 0, 0.1827, 0.3165]]}}, "values": {"formation_energy_eV_per_atom": -2.661, "energy_above_hull_meV_per_atom": 43, "cohesive_energy_eV_per_atom": 3.82, "band_gap_eV": 4.78, "gap_is_direct": false, "least_direct_gap_eV": 5.21, "density_g_per_cm3": 5.3, "volume_Å3_per_atom": 11.2, "magnetic_order": "none", "formation_energy_with_spin_orbit_eV_per_atom": -2.652, "band_gap_with_spin_orbit_eV": 4.77, "least_direct_gap_with_spin_orbit_eV": 5.12, "dimensions_of_bonding": 3, "is_polar": false, "nearest_neighbours_Å": {"Li–F": 1.98, "Zn–F": 2.05, "Tl–F": 2.8}, "neighbours": {"Li": "4 F at 1.98 Å [LiF₄ square]", "Tl": "12 F at 2.80 Å [TlF₁₂ icosahedron]", "Zn": "6 F at 2.05 Å [ZnF₆ octahedron, angles 86 to 94°]", "F": "1 Li at 1.98 Å, 2 Zn at 2.05 Å and 1 Tl at 2.80 Å"}, "shortest_distances_of_other_pairs_Å": {"Li–Zn": 3.31, "Tl–Zn": 3.31, "Li–Li": 3.83, "Li–Tl": 3.83, "Zn–Zn": 3.83}, "lowest_mixture_of_other_formulas": [{"formula": "ZnF2", "space_group": "P4_2/mnm", "share_of_atoms": 0.45, "formation_energy_eV_per_atom": -2.591, "structure_is_from": "the Materials Project"}, {"formula": "LiF", "space_group": "Fm-3m", "share_of_atoms": 0.3, "formation_energy_eV_per_atom": -3.171, "structure_is_from": "the Materials Project"}, {"formula": "TlZnF3", "space_group": "Pm-3m", "share_of_atoms": 0.25, "formation_energy_eV_per_atom": -2.348, "structure_is_from": "the Materials Project"}], "energy_above_that_mixture_meV_per_atom": 43}, "notes_on_the_results": {"notes": ["Through its 4 F, Li shares edges with 2 Tl, and corners with 8 Zn. Through its 12 F, Tl shares faces with 8 Zn, and edges with 6 Li. Through its 6 F, Zn shares faces with 2 Tl, and corners with 6 Li and 6 Zn (Zn–F–Zn 139°).", "No moments survive from a start with parallel spins.", "The band gap is indirect, from P to Γ. The least direct gap lies at a point near k = (0.29, 0.21, 0.21). Here k is in the reciprocal axes of the conventional cell."]}, "run_times": {"relaxation_and_ground_state": ["The learned potential PET-MAD, first guess at the structure, which DFT may not use (20 atoms): 7 s on 4 vCPUs (AMD EPYC).", "r²SCAN single point, 2 runs (20 atoms): 6 s (3×3×3 k-mesh) and 14 s (4×4×4 k-mesh, spin-polarised) on 4 vCPUs (Intel Xeon).", "r²SCAN relaxation (20 atoms, 4×4×4 k-mesh, 6 steps): 17 s on 4 vCPUs (Intel Xeon).", "r²SCAN relaxation (20 atoms, 6×6×6 k-mesh, 2 steps): 4 s on 16 vCPUs (Intel Xeon).", "r²SCAN single point with band energies, 2 runs (20 atoms, 4×4×4 k-mesh): 11 s (bands at 12 k-points) and 15 s (bands at 24 k-points) on 4 vCPUs (Intel Xeon).", "r²SCAN+SOC single point with band energies (20 atoms, 3×3×3 k-mesh, bands at 10 k-points): 6 s on 16 vCPUs (Intel Xeon).", "Together these used 7.3 vCPU-minutes."]}}